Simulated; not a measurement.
{"formula": "ScMnPd2", "space_group": "P4/mmm", "property": "orbital make-up of the electronic states", "method": {"name": "r²SCAN, with Löwdin's projections of the states", "program": "our DFT code", "known_error": "In our tests on 61 crystals, our DFT code and VASP agreed within 0.05 eV on a centre and 1 point on a share nine times in ten, but another choice of orbitals often changes a share by 10 to 60% of itself, and typically moves a centre by 0.1 eV, or by 0.3 for an early metal's d and 0.7 for a metal's p."}, "notes": ["Our DFT code projects the states on free atoms' orbitals, made orthogonal by Löwdin's method, and our own script averages over energy, so counts and shares are approximate.", "A shell's centre is the mean energy of the middle 80% of its filled states, over all its element's atoms, and its marks are the means around their 10% and 90% points. Its count includes its share of the bonds, so a formally empty shell has one too.", "Energies are from the Fermi level, and states are counted down to −12 eV, or −17 for Sc 3d. A shell may have gaps between its marks, so its centre is a mean and needn't be a level. Weight in a distant band can pull a mark far out, and the centre too.", "Densities of states are of both spins, and are converged to about 5%, except beside narrow peaks and in dips. Those at the Fermi level are averaged over about 0.1 eV, so beside a steep edge they take in its tail.", "The rest of the states lies in shells that aren't named, such as most elements' outer s, or in no orbital, as between the atoms. Most metals' empty p shells aren't projected on, so their neighbours' counts and shares take in part of that weight.", "The d shell of Sc is wide enough to take in part of the neighbours' states, so its weight in the filled states and at the Fermi level can be too high.", "The remaining notes are on the crystal's structure and ground state.", "r²SCAN can give a metal moments that are too large, or that the real one lacks, and can choose the wrong order."], "structure": {"cell": {"a": 4.27, "c": 3.535}, "sites": [["Sc", "1a", 0, 0, 0], ["Mn", "1c", 0.5, 0.5, 0], ["Pd", "2e", 0, 0.5, 0.5]], "relaxed_in": "r²SCAN", "starting_structure": "a calculated one from the Alexandria database"}, "values": {"filled_shells": {"Sc 3d": {"electrons_per_atom": 1.8, "centre_eV": -2.95, "lower_mark_eV": -5.1, "upper_mark_eV": -0.4}, "Mn 3d": {"electrons_per_atom": 5.5, "centre_eV": -3.3, "lower_mark_eV": -4.9, "upper_mark_eV": -1.6}, "Pd 4d": {"electrons_per_atom": 9.3, "centre_eV": -3.76, "lower_mark_eV": -5.0, "upper_mark_eV": -2.3}}, "states_at_the_fermi_level_per_eV_per_atom": 0.5, "mean_states_per_eV_per_atom_in_ranges_from_the_fermi_level": {"−1.5 to 0 eV": 0.36, "−0.3 to 0 eV": 0.46, "0 to 0.3 eV": 0.52, "0 to 1.5 eV": 0.94}, "shares_at_the_fermi_level_percent": {"Sc 3d": 24, "Pd 4d": 21, "Mn 3d": 19, "the rest": 36}, "states_at_the_fermi_level_per_eV_per_atom_of_its_element": {"Sc 3d": 0.49, "Mn 3d": 0.37, "Pd 4d": 0.22}}, "ground_state": {"method": "r²SCAN", "program": "our DFT code", "energy_above_hull_meV_per_atom": 14, "magnetic_order": "antiferromagnetic"}, "notes_on_the_results": {"notes": ["Within 1.5 eV of the Fermi level the density of states, per eV and atom and averaged over about 0.1 eV, is highest (1.43) at +1.00 eV. Within 1.5 eV of the Fermi level it is lowest (0.26) at −1.10 eV."]}, "run_times": {"this_property": ["Our DFT code, r²SCAN single point with density of states (8 atoms, 360 k-points, 2,299-point k-mesh for the density of states, spin-polarised): 33 s on 16 vCPUs (Intel Xeon)."]}}